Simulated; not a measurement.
{"material": "amorphous Si₁O₁.₇₁N₀.₁₉ on 4H-SiC", "family": "amorphous insulators on GaN and silicon carbide", "design": {"channel": "4H-SiC", "host": "Si", "guest": "Si", "share": 0.5, "nitrogen": 0.1}, "what": "one cell of amorphous Si₁O₁.₇₁N₀.₁₉", "formula": "N8O70Si41", "method": "Quenched from the melt with the learned potential PET-MAD, which also gave the vibrations, and relaxed with its cell in r²SCAN (our DFT code). The gap with vibrations is from one snapshot, so its difference from the gap at rest is noisy. A gap is at Γ. It passes over one filled level for every 20 anions, and up to as many empty ones that are spread over fewer than ten atoms. The optical permittivity is from r²SCAN in VASP.", "check_against_measurements": {"summary": "Barriers for holes were compared with 18 photoemission values from three groups, mostly of simple oxides on GaN. A change of insulator within one group's values was 0.63 eV off, against 1.03 eV for predicting no change, but among the metal oxides alone it was hardly better than predicting no change. Barriers for electrons failed the same check (1.6 eV off, no better than no change), and oxynitrides, the interface's own dipole and the other properties are unchecked.", "properties": {"barrier for holes": {"bar": "missed, with an error in a change of 0.63 eV, where 0.5 was allowed and predicting no change gives 1.03", "least_change_taken_as_resolved": "0.65 eV"}}, "failed": {"barrier for electrons": "an error in a change of 1.63 eV, against a bar of 0.50 and 1.60 for predicting no change"}}, "known_limit": "Against 12 measured cases on GaN and SiC, ten of this method's conduction edges were within about 0.8 eV, as often high as low. MgO's was about 3 eV too low, and that of an oxide of Al and Ti 1.5 eV too high. So a change in the barrier for electrons between insulators was no better than predicting none.", "caveats": ["By our own rule, a cell is partly crystallised if its cations' strongest Bragg peak is over half a perfect crystal's. Glassy ones have 0.15 to 0.4 of it, and some lie between.", "The hybrid's gaps of these glasses can miss those of real films by about 2 eV either way. Silica's is 9.9 eV against a measured 8.9 (Afanas'ev and Stesmans, 2000), and MgO's barriers on GaN are 2.3 eV for holes and 0.1 for electrons, against a measured 1.2 and 2.8 (Supardan and colleagues, 2019)."], "quench_ps": 13.8, "partly_crystallised": false, "density_g_cm3": 2.35, "optical_permittivity_zz": 2.299, "gap_ev": {"r2scan": 5.227, "hse06": 6.25, "dielectric_dependent_pbe0": 8.794, "dielectric_dependent_pbe0_with_vibrations": 8.581}, "cations": {"Si": {"anions_around": 4.0, "median_bond_angstrom": 1.628}}, "largest_force_left_ev_angstrom": 0.053, "structure_from_learned_potential": {"lattice_angstrom": [[11.949, 0.0, 0.0], [0.0, 11.949, 0.0], [0.0, 0.0, 11.949]], "sites_fractional": [["O", 0.1657, 0.638, 0.4038], ["O", 0.1269, 0.7515, 0.7244], ["O", 0.7629, 0.4134, 0.8859], ["O", 0.5568, 0.1568, 0.8164], ["Si", 0.6824, 0.5906, 0.5958], ["Si", 0.8439, 0.7871, 0.5315], ["Si", 0.8294, 0.3093, 0.8334], ["Si", 0.0119, 0.3294, 0.4726], ["O", 0.3529, 0.1644, 0.1204], ["O", 0.9351, 0.79, 0.6329], ["O", 0.1751, 0.9668, 0.6882], ["Si", 0.7341, 0.8679, 0.0701], ["O", 0.882, 0.7967, 0.3991], ["O", 0.1474, 0.313, 0.8275], ["Si", 0.9392, 0.1792, 0.0189], ["Si", 0.1658, 0.868, 0.7807], ["Si", 0.4963, 0.2779, 0.8282], ["O", 0.0717, 0.2407, 0.3892], ["O", 0.371, 0.3548, 0.5778], ["Si", 0.0966, 0.979, 0.9872], ["O", 0.6728, 0.0579, 0.2218], ["Si", 0.3291, 0.0222, 0.0567], ["O", 0.474, 0.6513, 0.0753], ["Si", 0.5835, 0.3287, 0.0687], ["O", 0.1446, 0.8212, 0.2924], ["O", 0.476, 0.3318, 0.1572], ["Si", 0.3508, 0.1042, 0.2553], ["O", 0.1221, 0.6087, 0.1933], ["O", 0.7293, 0.6712, 0.3155], ["O", 0.7579, 0.2693, 0.7265], ["O", 0.3703, 0.2701, 0.7792], ["O", 0.0793, 0.9031, 0.8779], ["O", 0.9702, 0.6095, 0.7874], ["Si", 0.7625, 0.2342, 0.4732], ["O", 0.6665, 0.4359, 0.0732], ["O", 0.2126, 0.5077, 0.5796], ["N", 0.4841, 0.3148, 0.9627], ["O", 0.637, 0.0273, 0.6568], ["O", 0.0406, 0.2702, 0.0241], ["Si", 0.7028, 0.0103, 0.5421], ["Si", 0.3611, 0.6172, 0.1396], ["Si", 0.6751, 0.3618, 0.6714], ["O", 0.3571, 0.5006, 0.2163], ["Si", 0.9101, 0.6999, 0.0598], ["N", 0.8586, 0.5761, 0.9973], ["O", 0.5297, 0.5856, 0.2899], ["O", 0.8433, 0.8084, 0.0138], ["O", 0.0986, 0.9103, 0.1044], ["Si", 0.6513, 0.5713, 0.3478], ["N", 0.6621, 0.3154, 0.5369], ["Si", 0.3813, 0.2933, 0.0619], ["Si", 0.7305, 0.1097, 0.1115], ["Si", 0.7326, 0.5101, 0.9765], ["O", 0.2696, 0.6055, 0.0386], ["O", 0.2845, 0.8536, 0.8414], ["O", 0.4766, 0.115, 0.3027], ["O", 0.9921, 0.0614, 0.9875], ["O", 0.8502, 0.2109, 0.9212], ["Si", 0.0544, 0.2834, 0.7307], ["Si", 0.1855, 0.692, 0.282], ["O", 0.4055, 0.7786, 0.6706], ["Si", 0.1437, 0.0856, 0.6356], ["O", 0.7914, 0.1131, 0.5261], ["Si", 0.8223, 0.762, 0.281], ["O", 0.8785, 0.3034, 0.4624], ["O", 0.0274, 0.6104, 0.5768], ["O", 0.7333, 0.9986, 0.0328], ["O", 0.6964, 0.4417, 0.3269], ["O", 0.371, 0.5347, 0.4437], ["Si", 0.1356, 0.5963, 0.0571], ["O", 0.6246, 0.8013, 0.0269], ["N", 0.6149, 0.5383, 0.4843], ["O", 0.9096, 0.7026, 0.1959], ["Si", 0.9841, 0.5747, 0.9188], ["Si", 0.5521, 0.6989, 0.9727], ["O", 0.2668, 0.1518, 0.3506], ["O", 0.6541, 0.214, 0.0724], ["Si", 0.4746, 0.6696, 0.7156], ["O", 0.6192, 0.0146, 0.4344], ["O", 0.603, 0.6646, 0.675], ["N", 0.4798, 0.7297, 0.8524], ["O", 0.2415, 0.1788, 0.6278], ["O", 0.0487, 0.4524, 0.4303], ["Si", 0.1345, 0.3492, 0.9602], ["Si", 0.1593, 0.9363, 0.2231], ["O", 0.4602, 0.9657, 0.7672], ["Si", 0.3592, 0.2389, 0.6474], ["Si", 0.4101, 0.844, 0.794], ["Si", 0.3461, 0.4893, 0.5699], ["Si", 0.4338, 0.496, 0.3297], ["O", 0.1139, 0.0632, 0.5051], ["N", 0.0884, 0.4849, 0.9718], ["O", 0.757, 0.855, 0.2062], ["Si", 0.5255, 0.0705, 0.7166], ["Si", 0.1357, 0.1228, 0.3852], ["O", 0.7811, 0.6695, 0.55], ["O", 0.093, 0.0351, 0.2911], ["Si", 0.0136, 0.6899, 0.6841], ["O", 0.4935, 0.3793, 0.3733], ["N", 0.0388, 0.6849, 0.9994], ["O", 0.2575, 0.3353, 0.0239], ["O", 0.0494, 0.1471, 0.7146], ["O", 0.685, 0.2126, 0.3601], ["Si", 0.6146, 0.4007, 0.4333], ["O", 0.4333, 0.9734, 0.0009], ["O", 0.4108, 0.5565, 0.67], ["O", 0.2149, 0.0472, 0.9853], ["O", 0.6395, 0.5995, 0.9362], ["Si", 0.6092, 0.1009, 0.3306], ["O", 0.057, 0.3259, 0.6014], ["O", 0.9486, 0.3484, 0.7854], ["Si", 0.116, 0.5518, 0.4949], ["O", 0.3131, 0.7056, 0.2329], ["O", 0.764, 0.8928, 0.5507], ["O", 0.4546, 0.144, 0.6235], ["O", 0.73, 0.4861, 0.669], ["O", 0.5629, 0.366, 0.7475], ["O", 0.858, 0.16, 0.127], ["N", 0.2934, 0.9862, 0.1966]]}, "structure_after_r2scan": {"lattice_angstrom": [[12.017, -0.249, -0.059], [-0.249, 11.928, 0.175], [-0.059, 0.175, 11.756]], "sites_fractional": [["O", 0.1772, 0.6349, 0.4047], ["O", 0.125, 0.7491, 0.7304], ["O", 0.7741, 0.4191, 0.8863], ["O", 0.558, 0.1516, 0.8199], ["Si", 0.6789, 0.593, 0.5914], ["Si", 0.8447, 0.792, 0.53], ["Si", 0.8315, 0.3121, 0.836], ["Si", 0.0112, 0.3253, 0.469], ["O", 0.3454, 0.1746, 0.1291], ["O", 0.9421, 0.7882, 0.6265], ["O", 0.1808, 0.9654, 0.6928], ["Si", 0.7387, 0.8711, 0.061], ["O", 0.8795, 0.807, 0.3955], ["O", 0.1491, 0.3182, 0.8297], ["Si", 0.939, 0.1784, 0.0249], ["Si", 0.1655, 0.8649, 0.7876], ["Si", 0.4955, 0.2687, 0.8314], ["O", 0.0679, 0.2376, 0.3859], ["O", 0.3748, 0.3528, 0.5796], ["Si", 0.0926, 0.984, 0.9878], ["O", 0.6651, 0.0512, 0.2243], ["Si", 0.3249, 0.0337, 0.0605], ["O", 0.4763, 0.6493, 0.0698], ["Si", 0.5846, 0.3286, 0.0726], ["O", 0.1493, 0.8179, 0.2955], ["O", 0.4779, 0.3408, 0.1596], ["Si", 0.3462, 0.1063, 0.2631], ["O", 0.1245, 0.6107, 0.192], ["O", 0.7415, 0.6625, 0.3024], ["O", 0.7549, 0.2726, 0.7309], ["O", 0.3697, 0.2544, 0.7821], ["O", 0.079, 0.9053, 0.88], ["O", 0.9637, 0.6046, 0.7839], ["Si", 0.7592, 0.234, 0.4751], ["O", 0.6694, 0.4373, 0.0717], ["O", 0.2151, 0.4985, 0.5802], ["N", 0.4847, 0.3098, 0.9653], ["O", 0.6325, 0.0174, 0.6642], ["O", 0.0436, 0.2701, 0.0302], ["Si", 0.7004, 0.006, 0.5494], ["Si", 0.3617, 0.6204, 0.1359], ["Si", 0.6726, 0.362, 0.6729], ["O", 0.3533, 0.5018, 0.2148], ["Si", 0.9159, 0.7104, 0.0539], ["N", 0.8588, 0.5847, 0.9984], ["O", 0.5329, 0.5838, 0.2819], ["O", 0.8484, 0.8178, 0.0052], ["O", 0.0926, 0.9118, 0.1067], ["Si", 0.6547, 0.5672, 0.3385], ["N", 0.662, 0.3145, 0.5372], ["Si", 0.3808, 0.3005, 0.065], ["Si", 0.7277, 0.1089, 0.1153], ["Si", 0.7354, 0.5136, 0.9733], ["O", 0.2693, 0.6131, 0.0335], ["O", 0.2835, 0.8423, 0.848], ["O", 0.4728, 0.1128, 0.3092], ["O", 0.9892, 0.0635, 0.987], ["O", 0.848, 0.2142, 0.929], ["Si", 0.0565, 0.28, 0.7332], ["Si", 0.1923, 0.6924, 0.2807], ["O", 0.3984, 0.7757, 0.6645], ["Si", 0.1429, 0.083, 0.6403], ["O", 0.7863, 0.1146, 0.5348], ["Si", 0.8281, 0.7658, 0.2747], ["O", 0.8771, 0.3029, 0.4596], ["O", 0.0354, 0.6077, 0.5758], ["O", 0.7311, 0.004, 0.0297], ["O", 0.6904, 0.4365, 0.32], ["O", 0.3754, 0.535, 0.4422], ["Si", 0.1362, 0.6016, 0.0541], ["O", 0.6302, 0.8006, 0.0162], ["N", 0.6182, 0.5355, 0.4775], ["O", 0.9207, 0.718, 0.1921], ["Si", 0.9817, 0.5764, 0.9193], ["Si", 0.5564, 0.6956, 0.9656], ["O", 0.2627, 0.1501, 0.3581], ["O", 0.6555, 0.217, 0.0816], ["Si", 0.474, 0.6711, 0.708], ["O", 0.6158, 0.0069, 0.4403], ["O", 0.599, 0.6719, 0.6603], ["N", 0.4818, 0.7273, 0.8451], ["O", 0.2432, 0.1751, 0.6203], ["O", 0.0504, 0.4508, 0.4273], ["Si", 0.1351, 0.355, 0.9629], ["Si", 0.1556, 0.9364, 0.2266], ["O", 0.4504, 0.9627, 0.7688], ["Si", 0.3619, 0.2328, 0.6466], ["Si", 0.4042, 0.8365, 0.7902], ["Si", 0.3476, 0.4853, 0.5695], ["Si", 0.434, 0.495, 0.3276], ["O", 0.1017, 0.0605, 0.5109], ["N", 0.0856, 0.4883, 0.9727], ["O", 0.7599, 0.8559, 0.1991], ["Si", 0.5241, 0.0667, 0.7192], ["Si", 0.1298, 0.1203, 0.3882], ["O", 0.7811, 0.6721, 0.5465], ["O", 0.0887, 0.0306, 0.2942], ["Si", 0.0147, 0.6866, 0.6807], ["O", 0.4871, 0.3768, 0.3753], ["N", 0.0419, 0.6893, 0.9932], ["O", 0.26, 0.3465, 0.0257], ["O", 0.0563, 0.1427, 0.7246], ["O", 0.6816, 0.2083, 0.3612], ["Si", 0.6109, 0.3974, 0.4313], ["O", 0.4332, 0.0009, 0.007], ["O", 0.4122, 0.5532, 0.6705], ["O", 0.2118, 0.0545, 0.9852], ["O", 0.641, 0.5987, 0.9293], ["Si", 0.6048, 0.0949, 0.3338], ["O", 0.0575, 0.3177, 0.5995], ["O", 0.9517, 0.343, 0.7835], ["Si", 0.1206, 0.5477, 0.4954], ["O", 0.3186, 0.7089, 0.2286], ["O", 0.7678, 0.8939, 0.5579], ["O", 0.4573, 0.1426, 0.6225], ["O", 0.7223, 0.4906, 0.6719], ["O", 0.5606, 0.3608, 0.7479], ["O", 0.8582, 0.1549, 0.135], ["N", 0.288, 0.9903, 0.2002]]}, "run_times": ["r²SCAN and HSE06 on the channel's crystal in our DFT code (8 atoms): 8 s on 16 vCPUs (Intel Xeon).", "melt, quench and vibrations of the glass with PET-MAD, 6 runs (119 atoms): 1,652 to 2,579 s each on 4 vCPUs (AMD EPYC).", "r²SCAN relaxation of the glass in our DFT code, 6 runs (119 atoms): 101 to 241 s each on 16 vCPUs (AMD EPYC, Intel Xeon).", "levels of the glass in our DFT code, once with HSE06 and twice with dielectric-dependent PBE0, 6 runs (119 atoms): 208 to 285 s each on 16 vCPUs (AMD EPYC).", "melt and quench of the insulator on the channel with PET-MAD, 10 runs (290 atoms): 1,496 to 2,733 s each on 16 vCPUs (AMD EPYC).", "r²SCAN relaxation of the stack in our DFT code, 10 runs (386 atoms): 144 to 553 s each on 16 vCPUs (AMD EPYC, Intel Xeon)."]}